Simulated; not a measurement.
{"title": "Diffusion of Cd through RuAl, by Al vacancies", "series": ["Cd in intermetallic compounds, on a host atom's site", "Guests in RuAl, on the Al site"], "method": "Plane-wave PAW DFT in our DFT code, in a neutral periodic cell of the ideal crystal, of fixed size, at 0 K, with no zero-point energy or spin–orbit coupling. The learned potentials PET-MAD-S 1.6 and PET-OMat-S 1.0 proposed starting structures, and give none of the values. r²SCAN relaxed them with quicker settings: a 2×2×2 k-mesh, a smearing of 0.2 eV, coarser grids, larger cores for a host's late metals, and plane waves that fade out around 390 eV. r²SCAN's energies are single points at those structures, on a 5×5×5 mesh (interpolated from a coarser one) with that cutoff at 450 eV and a search for lower electronic and magnetic states, and are extrapolated from a smearing of 0.1 eV to none. PBEsol, RPBE and optB86b-vdW gave single points on the coarse mesh, with spin only where r²SCAN has moments and with those structures stretched to each one's own lattice, and take r²SCAN's correction for the mesh.", "search": "As the barrier was high, each potential led a search of its own. In the one that is kept, the potential found 12 forms and tried 67 paths between them. Over both, r²SCAN made 37 relaxations, screened the saddles that could matter by single points, and made 18 climbing-image elastic bands, from bent starts. No saddle's vibrations were calculated. The search allows one vacancy, within 5.4 Å of the guest, and at most one host atom on a wrong site, so it leaves out clusters of vacancies. This is diffusion through the perfect lattice, while in a real film grain boundaries are often much faster.", "definitions": "The migration barrier is the highest saddle of the lowest path found on which the guest can travel without end, over the defect's lowest form. The pair has to travel as a whole, so the vacancy must also get round the guest, or leave it and come back. A binding energy is positive where the two attract. The activation energies are the highest saddle over the lone guest on its site, with and without the cost of making the vacancy, and hold at low temperature while few guests are paired. But where a vacancy costs less than the binding energy, most guests on these sites are paired in equilibrium, so the one with equilibrium vacancies counts from the pair, and equals the migration barrier. Clusters aren't allowed for. A guest that prefers another sort of site has to pay that difference too. A removed host atom goes to a reservoir at either of two limits. Each is where the host meets that pure element (hexagonal close-packed Ru; face-centred cubic Al) or, if that comes first, where the other element's vacancies cost nothing. Each method has its own limits, which are named as in r²SCAN. These are outer bounds, which ignore antisites, the host's other compounds and any that the guest would form. A relaxation volume is by how much the defect would swell a free crystal, and directions are on the conventional cell's three axes.", "known_errors": "Against measurements, the main method's activation energies with equilibrium vacancies, taken at a pure element's chemical potential or midway between the two and not at these records' narrower limits, were 51% off on average (2.25 eV, and at worst 101% too high, for Mo in MoSi₂) for 10 cases in TiC, ZrC, NbC, NiAl, MoSi₂, TiSi₂, CoSi₂ and TiN, and 9 were too high. That misses our mark for the values. The other functionals erred alike. The cell's size and the search's limits explain a part. The rest, which wasn't tested, is probably that real samples are off stoichiometry, and diffuse by clusters of defects or along boundaries. So diffusion in a real film may be many decades faster. The barrier wasn't checked apart from the other terms. In tests, a final mesh 1.6 times as dense moved 9 barriers by 0.01 eV on average (0.4% of their size, and 0.03 eV at most), and 21 vacancies' formation energies by 0.03 eV on average (1.4% of their size, and 0.13 eV at most). Cells of twice the size moved 14 barriers by 0.09 eV on average (3.0% of their size, and 0.39 eV at most), and 12 vacancies' formation energies by 0.07 eV on average (2.3% of their size, and 0.29 eV at most). VASP in our DFT code's place moved 7 barriers by 0.01 eV on average (0.3% of their size, and 0.02 eV at most), and 4 vacancies' formation energies by 0.01 eV on average (0.3% of their size, and 0.02 eV at most). The search can miss a lower path or form. Of 53 routes that a test searched again, twice as hard and with other potentials, 4 ended with a saddle or a resting form over 0.1 eV lower, and 2 with one that much higher, by up to 23% of the barrier. Binding energies are less sure in proportion. The denser mesh moved 7 of them by 0.03 eV on average (9% of their size, and 0.06 eV at most), and the larger cells moved 10 by 0.04 eV (10%, and 0.14 eV at most).", "doubts": ["Some of these results are doubtful; see the notes after them."], "host": {"name": "RuAl", "structure": "CsCl type", "space_group": "Pm-3m (221)", "r²SCAN lattice constants, Å": [2.983, 2.983, 2.983], "r²SCAN bulk modulus, GPa": 220, "supercell": "108 sites, at least 12.66 Å from their images", "formation energy, eV per atom": {"r²SCAN": -0.71, "PBEsol": -0.63, "RPBE": -0.63, "optB86b-vdW": -0.63}, "r²SCAN mean Bader charges, e": {"Ru": -2.12, "Al": 2.12}, "r²SCAN chemical potentials, in eV from the pure elements'": {"Ru-rich": {"Ru": 0.0, "Al": -1.42}, "Al-rich": {"Ru": -1.42, "Al": 0.0}}}, "values": {"migration barrier, eV": {"r²SCAN": 3.69, "PBEsol": 3.6, "RPBE": 3.26, "optB86b-vdW": 3.36}, "vacancy's formation energy, eV": {"against pure Al": {"r²SCAN": 3.77, "PBEsol": 3.79, "RPBE": 3.54, "optB86b-vdW": 3.7}, "Ru-rich": {"r²SCAN": 2.35, "PBEsol": 2.54, "RPBE": 2.27, "optB86b-vdW": 2.45}, "Al-rich": {"r²SCAN": 3.77, "PBEsol": 3.79, "RPBE": 3.54, "optB86b-vdW": 3.7}}, "activation energy with equilibrium vacancies, eV": {"Ru-rich": {"r²SCAN": 5.47, "PBEsol": 5.58, "RPBE": 4.97, "optB86b-vdW": 5.26}, "Al-rich": {"r²SCAN": 6.9, "PBEsol": 6.84, "RPBE": 6.24, "optB86b-vdW": 6.52}}, "the lone vacancy": "It rebuilds itself, which gains 0.94 eV in r²SCAN with the quicker settings. Empty or shared site: Ru. An atom of Ru stands on a site of Al.", "binding energy of the lowest pair, eV": {"r²SCAN": 0.57, "PBEsol": 0.56, "RPBE": 0.56, "optB86b-vdW": 0.54}, "activation energy at a fixed concentration of vacancies, eV": {"r²SCAN": 3.13, "PBEsol": 3.04, "RPBE": 2.7, "optB86b-vdW": 2.82}, "the path's highest hop that moves the guest": {"in which": "the guest moves 2.81 Å", "its top over the lowest pair, eV": {"r²SCAN": 3.67, "PBEsol": 3.6, "RPBE": 3.16, "optB86b-vdW": 3.36}}, "directions": "That barrier is for travel in all three dimensions.", "agreement": "r²SCAN, PBEsol, RPBE and optB86b-vdW put the migration barrier from 3.26 to 3.69 eV, a spread of 12% of r²SCAN's value."}, "rates": {"about": "Each is log₁₀ of a rate in s⁻¹, as ν exp(−E/kT) with that functional's energy. ν is 6.6 THz, the frequency in a sine-shaped well of the limiting hop's r²SCAN height, length and mass. That leaves out the entropy and the number of equivalent hops, which can add two or more decades, and an error of 0.1 eV is 0.75 decades at 400 °C.", "one pair's passages over the highest saddle": {"100 °C": {"r²SCAN": -37.1, "PBEsol": -35.8, "RPBE": -31.2, "optB86b-vdW": -32.6}, "400 °C": {"r²SCAN": -14.8, "PBEsol": -14.1, "RPBE": -11.6, "optB86b-vdW": -12.3}, "800 °C": {"r²SCAN": -4.5, "PBEsol": -4.1, "RPBE": -2.5, "optB86b-vdW": -3.0}}}, "the lowest form, in r²SCAN": {"form": "The guest is on a site of Al, 0.22 Å from its centre. Empty or shared site: Ru (2.4 Å from the guest). An atom of Ru (4.7 Å from the guest) stands on a site of Al.", "guest's nearest atoms' distances, Å": {"Ru": [2.62, 2.62, 2.62, 2.69, 2.69, 2.69, 2.79], "Al": [2.89, 2.89, 2.89, 3.12, 3.12, 3.12]}, "guest's Bader charge, e": 0.14, "guest's Bader volume, Å³": 15.6, "guest's moment, μB": 0.0, "relaxation volume, Å³": 4.6, "atoms around the guest (x y z from it, Å)": "Ru 1.70 1.41 1.41; Ru -1.41 -1.70 1.41; Ru -1.41 1.41 -1.70; Ru 1.63 -1.63 1.38; Ru -1.38 -1.63 -1.63; Ru 1.63 1.38 -1.63; Ru 1.61 -1.61 -1.61; Al 0.16 -0.16 2.88; Al -2.88 -0.16 -0.16; Al 0.16 2.89 -0.16; Al 0.13 -0.13 -3.12; Al 0.13 -3.12 -0.13; Al 3.12 -0.13 -0.13"}, "the highest saddle, in r²SCAN": {"on a hop in which": "an atom of Al moves 3.1 Å", "that atom's nearest atoms' distances, Å": {"Ru": [2.34, 2.34, 2.34, 2.34]}, "guest's nearest atoms' distances, Å": {"Ru": [2.63, 2.63, 2.66, 2.66, 2.67, 2.67, 2.68, 2.68], "Al": [2.95, 3.01, 3.04, 3.04, 3.06, 3.22]}, "guest's Bader charge, e": 0.18, "guest's Bader volume, Å³": 14.0, "guest's moment, μB": -0.01, "relaxation volume, Å³": 7.8, "atoms around the guest (x y z from it, Å)": "Ru -1.50 1.50 1.56; Ru 1.50 1.50 1.56; Ru -1.74 -1.54 1.29; Ru 1.74 -1.54 1.29; Ru -1.55 -1.48 -1.59; Ru 1.55 -1.48 -1.59; Ru 1.50 1.56 -1.59; Ru -1.50 1.56 -1.59; Al 0.00 -2.95 -0.13; Al 0.00 3.01 -0.02; Al -3.04 0.11 -0.12; Al 3.04 0.11 -0.12; Al 0.00 0.03 -3.06; Al 0.00 -1.47 2.87"}, "path": {"about": "Energies here are r²SCAN's with the quicker settings, over form A, which is the lowest with the final ones. These hops can be repeated without end, and each round advances the guest by 2.11 Å along [0 1 1] on average.", "forms": {"A": {"energy, eV": 0.0, "form": "The guest is on a site of Al, 0.22 Å from its centre. Empty or shared site: Ru (2.4 Å from the guest). An atom of Ru (4.7 Å from the guest) stands on a site of Al."}, "B": {"energy, eV": 0.03, "form": "The guest is on a site of Al, 0.22 Å from its centre. Empty or shared site: Ru (2.4 Å from the guest). An atom of Ru (3.8 Å from the guest) stands on a site of Al."}, "C": {"energy, eV": 1.39, "form": "The guest is on a site of Al, 0.06 Å from its centre. Empty site: Al (4.2 Å from the guest)."}, "D": {"energy, eV": 1.4, "form": "The guest is on a site of Al, 0.09 Å from its centre. Empty site: Al (2.9 Å from the guest)."}}, "hops": [{"from": "B", "to": "C", "in which": "an atom of Ru moves 2.13 Å", "top, eV": 1.61}, {"from": "C", "to": "D", "in which": "an atom of Al moves 3.1 Å", "top, eV": 3.75}, {"from": "D", "to": "D", "in which": "the guest moves 2.81 Å", "top, eV": 3.64}, {"from": "D", "to": "C", "in which": "an atom of Al moves 3.1 Å", "top, eV": 3.75}, {"from": "C", "to": "B", "in which": "an atom of Ru moves 2.13 Å", "top, eV": 1.61}]}, "notes_on_the_results": {"doubts": ["The final run for the lowest pair fell 0.07 eV into another electronic or magnetic state, and the atoms weren't relaxed again.", "A host atom's hop limits the path, and atoms can take wrong sites well under its top. Cycles with two host atoms on wrong sites weren't tried, so the barrier is an upper bound.", "The final run for the lone vacancy fell 0.07 eV into another electronic or magnetic state, and the atoms weren't relaxed again."]}, "run_times": ["r²SCAN relaxation of the perfect supercell, in our DFT code (108 atoms): 33 s on 16 vCPUs (AMD EPYC).", "r²SCAN single points at the full cutoff, on the fine mesh with a search for lower electronic states, and on the coarse mesh, in our DFT code, 2 runs (107 to 108 atoms): 963 to 1,224 s each on 16 vCPUs (AMD EPYC).", "single points in PBEsol, RPBE, optB86b-vdW, in our DFT code, 2 runs (107 to 108 atoms): 70 to 1,050 s each on 8 vCPUs (AMD EPYC).", "relaxations of a reference crystal or molecule in each functional, in our DFT code, 8 runs (1 to 2 atoms): 5 to 22 s each on 8 vCPUs (AMD EPYC, Intel Xeon 6975P-C, Intel Xeon Platinum 8488C).", "a search for forms and paths with the learned potential PET-MAD-S 1.6, which only proposes structures (107 atoms): 816 s on 8 vCPUs (AMD EPYC).", "a stretch of the search for the lowest path, which is many r²SCAN relaxations and elastic bands, in our DFT code, 2 runs (107 atoms): 113 to 174 s each on one H100.", "a search for forms and paths with the learned potential PET-OMat-S 1.0, which only proposes structures (107 atoms): 902 s on 8 vCPUs (AMD EPYC).", "r²SCAN single points at the full cutoff, on the fine mesh with a search for lower electronic states, and on the coarse mesh, in our DFT code, 5 runs (107 to 108 atoms): 54 to 113 s each on one H100.", "single points in PBEsol, RPBE, optB86b-vdW, in our DFT code, 2 runs (107 to 108 atoms): 18 to 80 s each on one H100.", "a search for single sites' forms with the learned potential PET-MAD-S 1.6, which only proposes structures, 2 runs (107 to 108 atoms): 102 to 123 s each on 4 vCPUs (AMD EPYC, Intel Xeon).", "r²SCAN relaxations of one site, in our DFT code, 2 runs (107 to 108 atoms): 59 to 65 s each on 8 vCPUs (AMD EPYC, Intel Xeon 6975P-C)."]}